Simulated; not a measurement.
{"formula": "Y2Co3Ga", "space_group": "P6_3/mmc", "property": "electric field gradients and quadrupole couplings", "method": {"name": "r²SCAN", "program": "dft", "known_error": "In our tests on 74 crystals, none a known magnet or with a U, 83 quadrupole couplings lay typically 10% from the measured ones, but small ones can be far off, and in four salts with nearly degenerate d orbitals Fe's Mössbauer splittings were mostly 1.6 to 3 times too large."}, "notes": ["The gradients are those of the magnetic state, whose order, uneven filling of the orbitals or slight distortion can give a site a gradient or an asymmetry that the structure's symmetry forbids.", "The remaining notes are on the crystal's structure and ground state.", "r²SCAN puts the magnetic metals Cr, Fe and Co too low in energy beside many of their compounds, so one that has been made can seem unstable, most of all where that element is among its competing phases.", "r²SCAN can give a metal moments that are too large, or that the real one lacks, and can choose the wrong order."], "caution": "Some of these results are doubtful; see the notes after them.", "values": {"sites": null}, "structure": {"cell": {"a": 5.137, "c": 8.709}, "sites": [["Y", "4f", "1/3", "2/3", 0.0702], ["Co", "6h", 0.8275, 0.655, 0.25], ["Ga", "2a", 0, 0, 0]], "relaxed_in": "r²SCAN", "starting_structure": "a calculated one from the Alexandria database"}, "ground_state": {"method": "r²SCAN", "program": "dft", "energy_above_hull_meV_per_atom": 70, "magnetic_order": "ferromagnetic"}, "notes_on_the_results": {"notes": ["The gradients are for atoms at rest. Vzz is the tensor's principal value of largest size, in 10²¹ V/m², and η its asymmetry. C_Q is the size of eQVzz/h, for ⁶⁹Ga, which has spin 3/2 and Q = +171 mb (Stone, IAEA, INDC(NDS)-0833, 2021). None is given as a value, since a gradient at Ga didn't settle.", "The gradient at Ga didn't settle, since its Vzz of about +0.22 changes by 0.13 on a coarser mesh of k-points.", "Vzz at other sites: Y −1.37, Co +0.97.", "At another element's site that isn't called unsure, a coarser mesh of k-points may change the gradient by up to a quarter, or by 0.04 × 10²¹ V/m² where it is small."]}, "run_times": {"this_property": ["r²SCAN single point with electric field gradients, 2 runs (12 atoms, spin-polarised): 27 s (600 k-points) and 40 s (1,176 k-points) on 16 vCPUs (AMD EPYC)."]}}